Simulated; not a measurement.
{"formula": "CaAg6In6", "space_group": "Immm", "property": "orbital make-up of the electronic states", "method": {"name": "r²SCAN, with Löwdin's projections of the states", "program": "our DFT code", "known_error": "In our tests on 61 crystals, our DFT code and VASP agreed within 0.05 eV on a centre and 1 point on a share nine times in ten, but another choice of orbitals often changes a share by 10 to 60% of itself, and typically moves a centre by 0.1 eV, or by 0.3 for an early metal's d and 0.7 for a metal's p."}, "notes": ["Our DFT code projects the states on free atoms' orbitals, made orthogonal by Löwdin's method, and our own script averages over energy, so counts and shares are approximate.", "A shell's centre is the mean energy of the middle 80% of its filled states, over all its element's atoms, and its marks are the means around their 10% and 90% points. Its count includes its share of the bonds, so a formally empty shell has one too.", "Energies are from the Fermi level, and states are counted down to −12 eV, or −17 for In 5s and In 5p. A shell may have gaps between its marks, so its centre is a mean and needn't be a level. Weight in a distant band can pull a mark far out, and the centre too.", "Densities of states are of both spins, and are converged to about 5%, except beside narrow peaks and in dips. Those at the Fermi level are averaged over about 0.1 eV, so beside a steep edge they take in its tail.", "The rest of the states lies in shells that aren't named, such as most elements' outer s, or in no orbital, as between the atoms. Most metals' empty p shells aren't projected on, so their neighbours' counts and shares take in part of that weight.", "The empty d shell of Ca is projected on for the shares, and not for the counts.", "The d shell of Ca is wide enough to take in part of the neighbours' states, so its weight at the Fermi level can be too high.", "These states are calculated without spin–orbit coupling, which would split In 5p."], "structure": {"cell": {"a": 5.763, "b": 9.659, "c": 9.847}, "sites": [["Ca", "2a", 0, 0, 0], ["Ag", "4h", 0, 0.2666, 0.5], ["Ag", "8k", 0.25, 0.25, 0.25], ["In", "4g", 0, 0.3467, 0], ["In", "4i", 0, 0, 0.345], ["In", "4j", 0.5, 0, 0.1871]], "relaxed_in": "r²SCAN", "starting_structure": "a calculated one from the Alexandria database"}, "values": {"filled_shells": {"Ag 4d": {"electrons_per_atom": 9.8, "centre_eV": -5.3, "lower_mark_eV": -6.4, "upper_mark_eV": -4.2}, "In 5s": {"electrons_per_atom": 1.3, "centre_eV": -5.55, "lower_mark_eV": -8.6, "upper_mark_eV": -1.5}, "In 5p": {"electrons_per_atom": 2.4, "centre_eV": -3.14, "lower_mark_eV": -7.1, "upper_mark_eV": -0.5}}, "states_at_the_fermi_level_per_eV_per_atom": 0.33, "mean_states_per_eV_per_atom_in_ranges_from_the_fermi_level": {"−1.5 to 0 eV": 0.35, "−0.3 to 0 eV": 0.3, "0 to 0.3 eV": 0.32, "0 to 1.5 eV": 0.29}, "shares_at_the_fermi_level_percent": {"In 5p": 54, "Ca 3d": 13, "In 5s": 11, "Ag 4d": 7, "the rest": 15}, "states_at_the_fermi_level_per_eV_per_atom_of_its_element": {"Ca 3d": 0.55, "Ag 4d": 0.054, "In 5s": 0.079, "In 5p": 0.39}}, "ground_state": {"method": "r²SCAN", "program": "our DFT code", "energy_above_hull_meV_per_atom": 0, "magnetic_order": "none"}, "notes_on_the_results": {"notes": ["Within 1.5 eV of the Fermi level the density of states, per eV and atom and averaged over about 0.1 eV, is highest (0.42) at the lower end of that range. Within 1.5 eV of the Fermi level it is lowest (0.26) at +0.75 eV."]}, "run_times": {"this_property": ["Our DFT code, r²SCAN single point with density of states, 2 runs (13 atoms, 7×7×7 k-mesh, 13×13×13 k-mesh for the density of states): 64 to 70 s each on 16 vCPUs (AMD EPYC).", "Of these, the runs added for the analysis of the shells (methods run: r²SCAN) used 19 vCPU-minutes.", "Of these, the runs added for the analysis of the Fermi level (methods run: r²SCAN) used 17 vCPU-minutes.", "A calculation may also rest on runs that weren't added for it."]}}